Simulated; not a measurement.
{"formula": "MgMo2O5", "space_group": "Cmcm", "property": "altermagnetism and spin splitting", "method": {"name": "r²SCAN+U (U = 2.7 eV on Mo)", "program": "dft", "known_error": "Its classing of a given order agreed with a second analysis for all 137 antiferromagnets in our tests, so it is as sure as the calculated order and structure."}, "notes": ["The remaining notes are on the crystal's structure and ground state.", "The gap in r²SCAN+U may be too narrow, but a U on Mo or W can also open a gap in a crystal that is really a metal.", "r²SCAN+U can choose the wrong magnetic order, or give one to a crystal that really has none."], "caution": "The crystal's structure or ground state is in some doubt; see the notes after the results.", "values": {"is_altermagnet": false, "largest_spin_moment_within_a_sphere_μB": 1.01, "best_other_order_less_best_altermagnet_meV_per_magnetic_atom": -31}, "structure": {"cell": {"a": 3.812, "b": 10.216, "c": 10.335}, "sites": [["Mg", "4c", 0, 0.1883, 0.25], ["Mo", "8f", 0, 0.1332, 0.5689], ["O", "4c", 0, 0.7693, 0.25], ["O", "8f", 0, 0.0448, 0.1152], ["O", "8f", 0, 0.3113, 0.0607]], "relaxed_in": "r²SCAN+U (U = 2.7 eV on Mo)", "starting_structure": "a calculated one from the Alexandria database"}, "ground_state": {"method": "r²SCAN+U", "program": "dft", "energy_above_hull_meV_per_atom": 95, "magnetic_order": "antiferromagnetic"}, "notes_on_the_results": {"notes": ["In the calculated order, spins are parallel out to 3.07 Å, and opposed in half of the Mo–Mo pairs at 3.37 Å and in none at 3.74 Å. The real crystal's pattern can be another.", "It isn't an altermagnet, since a translation takes one spin's atoms to the other's, which makes the two spins' bands the same at every k-point. Of the orders that were searched, the best altermagnet lies 31 meV per Mo higher. That compares the best order of each sort on the structure and k-points of the search's rougher runs, and so leaves out what each gains by relaxing.", "The remaining notes are on the crystal's structure and ground state.", "A U works against bonds between atoms of Mo or W, and favours moments in their place: in our tests with r²SCAN, it removed the pairs of MoO₂'s measured structure, and took the real La₂Mo₂O₇ from 9 to 67 meV per atom above the hull. Here such atoms have moments and lie near enough to bond, so those moments, the structure and any gap may be false, and the crystal may seem more stable than it is."]}}